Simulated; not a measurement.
{"formula": "PtBr2Cl2", "space_group": "Cmmm", "property": "spin–orbit splittings at the band edges", "method": {"name": "r²SCAN with spin–orbit coupling", "program": "dft", "known_error": "In our tests on 11 semiconductors with no atom heavier than tellurium, r²SCAN's split-off energies were typically 5% under the measured ones (in Carrier and Wei, arXiv:cond-mat/0403409), while its gaps are usually too narrow, and its spin splittings have had only one test against measurement (Sakano et al., arXiv:1205.3005)."}, "notes": ["The bands, and so the gap, were made self-consistent with spin–orbit coupling, with no atom moved.", "The crystal has an inversion, which with time reversal keeps every level twofold, so no band's spins are split.", "Coordinates of k are in the reciprocal axes of the conventional cell."], "caution": "The crystal's structure or ground state is in some doubt; see the notes after the results.", "structure": {"cell": {"a": 7.816, "b": 8.379, "c": 3.69}, "sites": [["Pt", "2a", 0, 0, 0], ["Br", "4j", 0, 0.1998, 0.5], ["Cl", "4g", 0.2978, 0, 0]], "relaxed_in": "r²SCAN+rVV10", "starting_structure": "a calculated one from the Open Quantum Materials Database"}, "values": {"r²SCAN_gap_without_the_coupling_eV": 0.69, "r²SCAN_gap_with_the_coupling_eV": 0.69, "valence_top_at": "zone-boundary point k = (0, 1, 0)", "conduction_bottom_at": "near k = (0, 0.45, 0.24)", "valence_spin_splitting_meV": 0, "valence_spin_splitting_coefficient_α_eV_Å": 0, "conduction_spin_splitting_meV": 0, "conduction_spin_splitting_coefficient_α_eV_Å": 0}, "ground_state": {"method": "r²SCAN+rVV10", "program": "dft", "energy_above_hull_meV_per_atom": 3, "magnetic_order": "none"}, "notes_on_the_results": {"notes": ["Without the coupling, neither edge is a threefold level that lies clear of the other bands, so no split-off energy is given.", "The remaining notes are on the crystal's structure and ground state.", "The crystal's relaxation began in space group P2/m with 5 atoms in the primitive cell, and ended within 0.03 Å of the higher symmetry of space group Cmmm.", "In our tests on compounds of Rh, Ir, Pd, Pt or Au with oxygen or a halogen, so narrow a gap in r²SCAN+rVV10 was typically 45 to 65% narrower than HSE06's, which may itself be too wide."]}, "run_times": {"this_property": ["r²SCAN single point, 2 runs (5 atoms): 7 s (72 k-points) and 13 s (300 k-points) on 4 vCPUs (Intel Xeon).", "r²SCAN single point with band energies, 3 runs (5 atoms, 192 k-points): from 8 s (bands at 30 k-points) to 36 s (bands at 287 k-points) on 4 vCPUs (Intel Xeon), summing to 55 s.", "r²SCAN+SOC single point with band energies (5 atoms, 128 k-points, with a search for the band edges over many further k-points): 11 s on 16 vCPUs (Intel Xeon).", "Together these used 7.9 vCPU-minutes."]}}